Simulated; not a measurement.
{"formula": "Y2ScCrS6", "space_group": "P2_1/c", "property": "altermagnetism and spin splitting", "method": {"name": "r²SCAN", "program": "dft", "known_error": "Its classing of a given order agreed with a second analysis for all 137 antiferromagnets in our tests, so it is as sure as the calculated order and structure."}, "notes": ["These values belong to the calculated collinear order, which may well not be the real one, and another order would have others.", "The remaining notes are on the crystal's structure and ground state.", "r²SCAN can choose the wrong magnetic order, or give one to a crystal that really has none."], "caution": "The crystal's structure or ground state is in some doubt; see the notes after the results.", "values": {"is_altermagnet": false, "largest_spin_moment_within_a_sphere_μB": 2.7, "best_other_order_less_best_altermagnet_meV_per_magnetic_atom": -0.7}, "structure": {"cell": {"a": 6.299, "b": 6.89, "c": 11.112, "beta": 123.37}, "sites": [["Y", "4e", 0.2931, 0.1009, 0.7538], ["Sc", "2a", 0, 0, 0], ["Cr", "2d", 0.5, 0, 0.5], ["S", "4e", 0.1251, 0.0384, 0.2591], ["S", "4e", 0.2491, 0.6801, 0.0642], ["S", "4e", 0.3929, 0.1928, 0.0634]], "relaxed_in": "r²SCAN", "starting_structure": "a calculated one from the Alexandria database"}, "ground_state": {"method": "r²SCAN", "program": "dft", "energy_above_hull_meV_per_atom": 18, "magnetic_order": "antiferromagnetic"}, "notes_on_the_results": {"notes": ["In the calculated order, spins are opposed in all of the Cr–Cr pairs at 6.30 Å and in half at 6.54 Å. The real crystal's pattern can be another.", "It isn't an altermagnet, since a translation takes one spin's atoms to the other's, which makes the two spins' bands the same at every k-point. Of the orders that were searched, the best altermagnet lies 0.7 meV per Cr higher. That compares the best order of each sort on the structure and k-points of the search's rougher runs, and so leaves out what each gains by relaxing.", "The remaining notes are on the crystal's structure and ground state.", "Without a U, the gap in r²SCAN of a compound with moments on an open d shell can be several times too narrow."]}}